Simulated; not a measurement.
{"formula": "Au3Sb2F18", "space_group": "P2_1/c", "property": "infrared spectrum", "method": {"name": "r²SCAN+rVV10, from the harmonic vibrations at Γ and the Born charges, with those charges from Berry phases, and with the electronic permittivity in HSE06", "program": "dft", "known_error": "In our tests of r²SCAN on 200 measured infrared and Raman lines of 41 crystals, half of the frequencies were within 1.6% and nine in ten within 7%, soft ones worst, but no intensity was compared with a measurement; none of those tests was on a magnet."}, "notes": ["In our tests HSE06's electronic permittivity was 5% below the measured one in MnO, and 7 to 25% below PBEsol+U's in four oxides.", "By symmetry, the optical modes are 33Ag + 33Bg, seen in Raman spectra alone; and 35Au + 34Bu, seen in infrared spectra alone.", "Only a few kinds of bond are examined in naming a mode's motion, so it may also stretch others.", "The lines are at their harmonic, transverse frequencies. Stability away from Γ wasn't calculated. Intensities are areas, averaged over directions and for a mole of the formula as it's written. A relative one has the largest as 100, and is null where symmetry forbids the line. Brackets give the direction of the field that is absorbed. Only the main shares of the kinetic energy are given.", "The values leave out spin–orbit coupling.", "The remaining notes are on the crystal's structure and ground state.", "Without a U, the gap in r²SCAN+rVV10 of a compound with moments on an open d shell can be several times too narrow.", "With spin–orbit coupling a gap in r²SCAN+rVV10 is usually too narrow, so it needn't be nearer the real one than the gap without.", "r²SCAN+rVV10 can choose the wrong magnetic order, or give one to a crystal that really has none."], "caution": "Some of these results are doubtful; see the notes after them.", "structure": {"cell": {"a": 8.92, "b": 8.259, "c": 9.892, "beta": 118.49}, "sites": [["Au", "2a", 0, 0, 0], ["Au", "4e", 0.1706, 0.1696, 0.3672], ["Sb", "4e", 0.3638, 0.6247, 0.2259], ["F", "4e", 0.0948, 0.2107, 0.6836], ["F", "4e", 0.1393, 0.5241, 0.7435], ["F", "4e", 0.1674, 0.6296, 0.2518], ["F", "4e", 0.1972, 0.1324, 0.9859], ["F", "4e", 0.225, 0.03, 0.5497], ["F", "4e", 0.2588, 0.7151, 0.5737], ["F", "4e", 0.4356, 0.0609, 0.8481], ["F", "4e", 0.4588, 0.1026, 0.3233], ["F", "4e", 0.4819, 0.728, 0.8856]], "relaxed_in": "r²SCAN+rVV10", "starting_structure": "a measured one from the Crystallography Open Database"}, "values": {"infrared_active_lines": 69, "strongest_line_cm-1": 545, "its_intensity_km_per_mol": 650, "total_intensity_km_per_mol": 4648, "highest_polar_longitudinal_frequency_cm-1": 702, "lines": [{"frequency_cm-1": 37, "symmetry": "Ag", "relative_intensity": null, "raman_active": true, "kinetic_energy": "F 47%, Au 40%"}, {"frequency_cm-1": 40, "symmetry": "Bg", "relative_intensity": null, "raman_active": true, "kinetic_energy": "Au 48%, F 42%"}, {"frequency_cm-1": 42, "symmetry": "Au (∥ b)", "relative_intensity": 0, "raman_active": false, "kinetic_energy": "F 51%, Au 37%"}, {"frequency_cm-1": 44, "symmetry": "Bu (⊥ b)", "relative_intensity": 0, "raman_active": false, "kinetic_energy": "F 43%, Au 37%, Sb 20%"}, {"frequency_cm-1": 46, "symmetry": "Bg", "relative_intensity": null, "raman_active": true, "kinetic_energy": "F 43%, Sb 33%, Au 24%"}, {"frequency_cm-1": 48, "symmetry": "Ag", "relative_intensity": null, "raman_active": true, "kinetic_energy": "F 56%, Sb 38%"}, {"frequency_cm-1": 49, "symmetry": "Au (∥ b)", "relative_intensity": 0, "raman_active": false, "kinetic_energy": "Au 71%, F 28%"}, {"frequency_cm-1": 51, "symmetry": "Ag", "relative_intensity": null, "raman_active": true, "kinetic_energy": "F 51%, Sb 32%, Au 17%"}, {"frequency_cm-1": 57, "symmetry": "Au (∥ b)", "relative_intensity": 0, "raman_active": false, "kinetic_energy": "Sb 39%, F 37%, Au 24%"}, {"frequency_cm-1": 59, "symmetry": "Bu (⊥ b)", "relative_intensity": 0, "raman_active": false, "kinetic_energy": "Au 53%, F 37%"}, {"frequency_cm-1": 61, "symmetry": "Au (∥ b)", "relative_intensity": 0, "raman_active": false, "kinetic_energy": "Au 68%, F 24%"}, {"frequency_cm-1": 62, "symmetry": "Bg", "relative_intensity": null, "raman_active": true, "kinetic_energy": "F 52%, Sb 33%"}, {"frequency_cm-1": 66, "symmetry": "Au (∥ b)", "relative_intensity": 0, "raman_active": false, "kinetic_energy": "F 58%, Au 28%"}, {"frequency_cm-1": 66, "symmetry": "Ag", "relative_intensity": null, "raman_active": true, "kinetic_energy": "Au 53%, F 40%"}, {"frequency_cm-1": 67, "symmetry": "Bu (⊥ b)", "relative_intensity": 0, "raman_active": false, "kinetic_energy": "Au 67%, F 31%"}, {"frequency_cm-1": 70, "symmetry": "Ag", "relative_intensity": null, "raman_active": true, "kinetic_energy": "F 50%, Au 40%"}, {"frequency_cm-1": 72, "symmetry": "Ag", "relative_intensity": null, "raman_active": true, "kinetic_energy": "F 90%"}, {"frequency_cm-1": 74, "symmetry": "Au (∥ b)", "relative_intensity": 0, "raman_active": false, "kinetic_energy": "F 68%, Sb 22%"}, {"frequency_cm-1": 75, "symmetry": "Bu (⊥ b)", "relative_intensity": 0, "raman_active": false, "kinetic_energy": "F 69%, Au 20%"}, {"frequency_cm-1": 75, "symmetry": "Bg", "relative_intensity": null, "raman_active": true, "kinetic_energy": "Au 50%, F 37%"}, {"frequency_cm-1": 83, "symmetry": "Bg", "relative_intensity": null, "raman_active": true, "kinetic_energy": "Au 52%, F 46%"}, {"frequency_cm-1": 85, "symmetry": "Bu (⊥ b)", "relative_intensity": 1, "raman_active": false, "kinetic_energy": "F 65%, Au 25%"}, {"frequency_cm-1": 88, "symmetry": "Au (∥ b)", "relative_intensity": 0, "raman_active": false, "kinetic_energy": "F 70%, Au 23%"}, {"frequency_cm-1": 88, "symmetry": "Bg", "relative_intensity": null, "raman_active": true, "kinetic_energy": "F 84%"}, {"frequency_cm-1": 91, "symmetry": "Bu (⊥ b)", "relative_intensity": 3, "raman_active": false, "kinetic_energy": "F 46%, Au 29%, Sb 26%"}, {"frequency_cm-1": 95, "symmetry": "Au (∥ b)", "relative_intensity": 0, "raman_active": false, "kinetic_energy": "F 53%, Au 37%"}, {"frequency_cm-1": 95, "symmetry": "Bg", "relative_intensity": null, "raman_active": true, "kinetic_energy": "F 67%, Sb 28%"}, {"frequency_cm-1": 98, "symmetry": "Ag", "relative_intensity": null, "raman_active": true, "kinetic_energy": "F 37%, Au 33%, Sb 30%"}, {"frequency_cm-1": 106, "symmetry": "Ag", "relative_intensity": null, "raman_active": true, "kinetic_energy": "F 81%, Au 16%"}, {"frequency_cm-1": 107, "symmetry": "Bu (⊥ b)", "relative_intensity": 1, "raman_active": false, "kinetic_energy": "Au 56%, F 42%"}, {"frequency_cm-1": 109, "symmetry": "Au (∥ b)", "relative_intensity": 2, "raman_active": false, "kinetic_energy": "Au 67%, F 27%"}, {"frequency_cm-1": 110, "symmetry": "Bu (⊥ b)", "relative_intensity": 0, "raman_active": false, "kinetic_energy": "F 50%, Au 41%"}, {"frequency_cm-1": 112, "symmetry": "Bg", "relative_intensity": null, "raman_active": true, "kinetic_energy": "F 87%"}, {"frequency_cm-1": 113, "symmetry": "Au (∥ b)", "relative_intensity": 0, "raman_active": false, "kinetic_energy": "F 60%, Au 38%"}, {"frequency_cm-1": 118, "symmetry": "Bu (⊥ b)", "relative_intensity": 0, "raman_active": false, "kinetic_energy": "F 67%, Au 22%"}, {"frequency_cm-1": 133, "symmetry": "Ag", "relative_intensity": null, "raman_active": true, "kinetic_energy": "F 84%"}, {"frequency_cm-1": 137, "symmetry": "Au (∥ b)", "relative_intensity": 2, "raman_active": false, "kinetic_energy": "F 75%, Au 16%"}, {"frequency_cm-1": 139, "symmetry": "Ag", "relative_intensity": null, "raman_active": true, "kinetic_energy": "F 90%"}, {"frequency_cm-1": 141, "symmetry": "Bu (⊥ b)", "relative_intensity": 0, "raman_active": false, "kinetic_energy": "F 67%, Au 23%"}, {"frequency_cm-1": 142, "symmetry": "Bg", "relative_intensity": null, "raman_active": true, "kinetic_energy": "F 77%"}, {"frequency_cm-1": 149, "symmetry": "Bu (⊥ b)", "relative_intensity": 0, "raman_active": false, "kinetic_energy": "F 90%"}, {"frequency_cm-1": 153, "symmetry": "Ag", "relative_intensity": null, "raman_active": true, "kinetic_energy": "F 88%"}, {"frequency_cm-1": 154, "symmetry": "Bg", "relative_intensity": null, "raman_active": true, "kinetic_energy": "F 93%"}, {"frequency_cm-1": 160, "symmetry": "Au (∥ b)", "relative_intensity": 0, "raman_active": false, "kinetic_energy": "F 86%"}, {"frequency_cm-1": 163, "symmetry": "Bu (⊥ b)", "relative_intensity": 0, "raman_active": false, "kinetic_energy": "F 77%, Au 22%"}, {"frequency_cm-1": 164, "symmetry": "Bg", "relative_intensity": null, "raman_active": true, "kinetic_energy": "F 97%"}, {"frequency_cm-1": 167, "symmetry": "Au (∥ b)", "relative_intensity": 0, "raman_active": false, "kinetic_energy": "F 90%"}, {"frequency_cm-1": 168, "symmetry": "Bg", "relative_intensity": null, "raman_active": true, "kinetic_energy": "F 75%"}, {"frequency_cm-1": 169, "symmetry": "Bu (⊥ b)", "relative_intensity": 3, "raman_active": false, "kinetic_energy": "F 93%"}, {"frequency_cm-1": 175, "symmetry": "Ag", "relative_intensity": null, "raman_active": true, "kinetic_energy": "F 92%"}, {"frequency_cm-1": 178, "symmetry": "Bg", "relative_intensity": null, "raman_active": true, "kinetic_energy": "F 94%"}, {"frequency_cm-1": 178, "symmetry": "Au (∥ b)", "relative_intensity": 0, "raman_active": false, "kinetic_energy": "F 81%, Au 16%"}, {"frequency_cm-1": 182, "symmetry": "Ag", "relative_intensity": null, "raman_active": true, "kinetic_energy": "F 91%"}, {"frequency_cm-1": 195, "symmetry": "Bg", "relative_intensity": null, "raman_active": true, "kinetic_energy": "F 96%"}, {"frequency_cm-1": 196, "symmetry": "Bu (⊥ b)", "relative_intensity": 2, "raman_active": false, "kinetic_energy": "F 94%"}, {"frequency_cm-1": 200, "symmetry": "Au (∥ b)", "relative_intensity": 2, "raman_active": false, "kinetic_energy": "F 84%"}, {"frequency_cm-1": 203, "symmetry": "Bu (⊥ b)", "relative_intensity": 0, "raman_active": false, "kinetic_energy": "F 93%"}, {"frequency_cm-1": 206, "symmetry": "Ag", "relative_intensity": null, "raman_active": true, "kinetic_energy": "F 92%"}, {"frequency_cm-1": 211, "symmetry": "Au (∥ b)", "relative_intensity": 0, "raman_active": false, "kinetic_energy": "F 95%"}, {"frequency_cm-1": 212, "symmetry": "Bg", "relative_intensity": null, "raman_active": true, "kinetic_energy": "F 88%"}, {"frequency_cm-1": 216, "symmetry": "Au (∥ b)", "relative_intensity": 1, "raman_active": false, "kinetic_energy": "F 87%"}, {"frequency_cm-1": 219, "symmetry": "Bu (⊥ b)", "relative_intensity": 0, "raman_active": false, "kinetic_energy": "F 87%"}, {"frequency_cm-1": 220, "symmetry": "Ag", "relative_intensity": null, "raman_active": true, "kinetic_energy": "F 92%"}, {"frequency_cm-1": 226, "symmetry": "Bg", "relative_intensity": null, "raman_active": true, "kinetic_energy": "F 93%"}, {"frequency_cm-1": 231, "symmetry": "Au (∥ b)", "relative_intensity": 8, "raman_active": false, "kinetic_energy": "F 84%"}, {"frequency_cm-1": 234, "symmetry": "Ag", "relative_intensity": null, "raman_active": true, "kinetic_energy": "F 89%"}, {"frequency_cm-1": 240, "symmetry": "Au (∥ b)", "relative_intensity": 26, "raman_active": false, "kinetic_energy": "F 81%, Sb 18%"}, {"frequency_cm-1": 241, "symmetry": "Bu (⊥ b)", "relative_intensity": 11, "raman_active": false, "kinetic_energy": "F 90%"}, {"frequency_cm-1": 243, "symmetry": "Ag", "relative_intensity": null, "raman_active": true, "kinetic_energy": "F 82%, Sb 17%"}, {"frequency_cm-1": 246, "symmetry": "Bu (⊥ b)", "relative_intensity": 9, "raman_active": false, "kinetic_energy": "F 89%"}, {"frequency_cm-1": 250, "symmetry": "Au (∥ b)", "relative_intensity": 11, "raman_active": false, "kinetic_energy": "F 84%, Sb 16%"}, {"frequency_cm-1": 251, "symmetry": "Bg", "relative_intensity": null, "raman_active": true, "kinetic_energy": "F 81%, Sb 17%"}, {"frequency_cm-1": 253, "symmetry": "Bu (⊥ b)", "relative_intensity": 42, "raman_active": false, "kinetic_energy": "F 70%, Sb 27%"}, {"frequency_cm-1": 253, "symmetry": "Ag", "relative_intensity": null, "raman_active": true, "kinetic_energy": "F 88%"}, {"frequency_cm-1": 256, "symmetry": "Bg", "relative_intensity": null, "raman_active": true, "kinetic_energy": "F 99%"}, {"frequency_cm-1": 260, "symmetry": "Ag", "relative_intensity": null, "raman_active": true, "kinetic_energy": "F 82%, Sb 17%"}, {"frequency_cm-1": 263, "symmetry": "Bu (⊥ b)", "relative_intensity": 14, "raman_active": false, "kinetic_energy": "F 88%"}, {"frequency_cm-1": 264, "symmetry": "Au (∥ b)", "relative_intensity": 4, "raman_active": false, "kinetic_energy": "F 83%, Sb 16%"}, {"frequency_cm-1": 269, "symmetry": "Bg", "relative_intensity": null, "raman_active": true, "kinetic_energy": "F 77%, Sb 22%"}, {"frequency_cm-1": 270, "symmetry": "Au (∥ b)", "relative_intensity": 2, "raman_active": false, "kinetic_energy": "F 95%"}, {"frequency_cm-1": 274, "symmetry": "Ag", "relative_intensity": null, "raman_active": true, "kinetic_energy": "F 93%"}, {"frequency_cm-1": 275, "symmetry": "Bu (⊥ b)", "relative_intensity": 9, "raman_active": false, "kinetic_energy": "F 87%"}, {"frequency_cm-1": 278, "symmetry": "Bg", "relative_intensity": null, "raman_active": true, "kinetic_energy": "F 88%"}, {"frequency_cm-1": 280, "symmetry": "Bu (⊥ b)", "relative_intensity": 5, "raman_active": false, "kinetic_energy": "F 83%"}, {"frequency_cm-1": 282, "symmetry": "Ag", "relative_intensity": null, "raman_active": true, "kinetic_energy": "F 94%"}, {"frequency_cm-1": 283, "symmetry": "Bg", "relative_intensity": null, "raman_active": true, "kinetic_energy": "F 86%"}, {"frequency_cm-1": 284, "symmetry": "Au (∥ b)", "relative_intensity": 2, "raman_active": false, "kinetic_energy": "F 92%"}, {"frequency_cm-1": 286, "symmetry": "Au (∥ b)", "relative_intensity": 3, "raman_active": false, "kinetic_energy": "F 89%"}, {"frequency_cm-1": 288, "symmetry": "Ag", "relative_intensity": null, "raman_active": true, "kinetic_energy": "F 96%"}, {"frequency_cm-1": 292, "symmetry": "Ag", "relative_intensity": null, "raman_active": true, "kinetic_energy": "F 84%"}, {"frequency_cm-1": 294, "symmetry": "Bg", "relative_intensity": null, "raman_active": true, "kinetic_energy": "F 99%"}, {"frequency_cm-1": 294, "symmetry": "Bu (⊥ b)", "relative_intensity": 0, "raman_active": false, "kinetic_energy": "F 99%"}, {"frequency_cm-1": 300, "symmetry": "Bg", "relative_intensity": null, "raman_active": true, "kinetic_energy": "F 92%"}, {"frequency_cm-1": 330, "symmetry": "Bg", "relative_intensity": null, "raman_active": true, "kinetic_energy": "F 96%", "motion": "stretches Au–F"}, {"frequency_cm-1": 337, "symmetry": "Ag", "relative_intensity": null, "raman_active": true, "kinetic_energy": "F 98%", "motion": "stretches Au–F"}, {"frequency_cm-1": 348, "symmetry": "Au (∥ b)", "relative_intensity": 0, "raman_active": false, "kinetic_energy": "F 86%", "motion": "stretches Au–F"}, {"frequency_cm-1": 348, "symmetry": "Bu (⊥ b)", "relative_intensity": 4, "raman_active": false, "kinetic_energy": "F 85%", "motion": "stretches Au–F"}, {"frequency_cm-1": 377, "symmetry": "Bu (⊥ b)", "relative_intensity": 8, "raman_active": false, "kinetic_energy": "F 88%", "motion": "stretches Au–F"}, {"frequency_cm-1": 379, "symmetry": "Au (∥ b)", "relative_intensity": 0, "raman_active": false, "kinetic_energy": "F 89%", "motion": "stretches Au–F"}, {"frequency_cm-1": 494, "symmetry": "Bg", "relative_intensity": null, "raman_active": true, "kinetic_energy": "F 100%", "motion": "stretches Au–F"}, {"frequency_cm-1": 504, "symmetry": "Ag", "relative_intensity": null, "raman_active": true, "kinetic_energy": "F 100%", "motion": "stretches Au–F"}, {"frequency_cm-1": 515, "symmetry": "Au (∥ b)", "relative_intensity": 7, "raman_active": false, "kinetic_energy": "F 99%", "motion": "stretches Au–F"}, {"frequency_cm-1": 516, "symmetry": "Bu (⊥ b)", "relative_intensity": 5, "raman_active": false, "kinetic_energy": "F 99%", "motion": "stretches Au–F"}, {"frequency_cm-1": 519, "symmetry": "Ag", "relative_intensity": null, "raman_active": true, "kinetic_energy": "F 83%, Au 17%", "motion": "stretches Au–F"}, {"frequency_cm-1": 545, "symmetry": "Au (∥ b)", "relative_intensity": 100, "raman_active": false, "kinetic_energy": "F 86%", "motion": "stretches Au–F"}, {"frequency_cm-1": 546, "symmetry": "Bu (⊥ b)", "relative_intensity": 86, "raman_active": false, "kinetic_energy": "F 86%", "motion": "stretches Au–F"}, {"frequency_cm-1": 551, "symmetry": "Ag", "relative_intensity": null, "raman_active": true, "kinetic_energy": "F 97%", "motion": "stretches Sb–F and Au–F"}, {"frequency_cm-1": 551, "symmetry": "Bg", "relative_intensity": null, "raman_active": true, "kinetic_energy": "F 97%", "motion": "stretches Au–F and Sb–F"}, {"frequency_cm-1": 558, "symmetry": "Bg", "relative_intensity": null, "raman_active": true, "kinetic_energy": "F 87%", "motion": "stretches Au–F"}, {"frequency_cm-1": 559, "symmetry": "Bu (⊥ b)", "relative_intensity": 25, "raman_active": false, "kinetic_energy": "F 98%", "motion": "stretches Au–F and Sb–F"}, {"frequency_cm-1": 564, "symmetry": "Au (∥ b)", "relative_intensity": 21, "raman_active": false, "kinetic_energy": "F 96%", "motion": "stretches Au–F and Sb–F"}, {"frequency_cm-1": 579, "symmetry": "Bu (⊥ b)", "relative_intensity": 9, "raman_active": false, "kinetic_energy": "F 98%", "motion": "stretches Sb–F"}, {"frequency_cm-1": 579, "symmetry": "Ag", "relative_intensity": null, "raman_active": true, "kinetic_energy": "F 99%", "motion": "stretches Sb–F"}, {"frequency_cm-1": 587, "symmetry": "Au (∥ b)", "relative_intensity": 2, "raman_active": false, "kinetic_energy": "F 99%", "motion": "stretches Sb–F"}, {"frequency_cm-1": 588, "symmetry": "Bg", "relative_intensity": null, "raman_active": true, "kinetic_energy": "F 98%", "motion": "stretches Sb–F"}, {"frequency_cm-1": 626, "symmetry": "Ag", "relative_intensity": null, "raman_active": true, "kinetic_energy": "F 91%", "motion": "stretches Au–F"}, {"frequency_cm-1": 626, "symmetry": "Au (∥ b)", "relative_intensity": 3, "raman_active": false, "kinetic_energy": "F 93%", "motion": "stretches Au–F"}, {"frequency_cm-1": 627, "symmetry": "Bu (⊥ b)", "relative_intensity": 17, "raman_active": false, "kinetic_energy": "F 92%", "motion": "stretches Au–F"}, {"frequency_cm-1": 632, "symmetry": "Bg", "relative_intensity": null, "raman_active": true, "kinetic_energy": "F 89%", "motion": "stretches Au–F"}, {"frequency_cm-1": 634, "symmetry": "Bu (⊥ b)", "relative_intensity": 69, "raman_active": false, "kinetic_energy": "F 93%", "motion": "stretches Sb–F"}, {"frequency_cm-1": 636, "symmetry": "Ag", "relative_intensity": null, "raman_active": true, "kinetic_energy": "F 92%", "motion": "stretches Sb–F"}, {"frequency_cm-1": 638, "symmetry": "Bg", "relative_intensity": null, "raman_active": true, "kinetic_energy": "F 96%", "motion": "stretches Sb–F"}, {"frequency_cm-1": 639, "symmetry": "Au (∥ b)", "relative_intensity": 11, "raman_active": false, "kinetic_energy": "F 90%", "motion": "stretches Sb–F"}, {"frequency_cm-1": 654, "symmetry": "Ag", "relative_intensity": null, "raman_active": true, "kinetic_energy": "F 91%", "motion": "stretches Sb–F"}, {"frequency_cm-1": 658, "symmetry": "Au (∥ b)", "relative_intensity": 10, "raman_active": false, "kinetic_energy": "F 91%", "motion": "stretches Sb–F"}, {"frequency_cm-1": 660, "symmetry": "Bu (⊥ b)", "relative_intensity": 25, "raman_active": false, "kinetic_energy": "F 87%", "motion": "stretches Sb–F"}, {"frequency_cm-1": 663, "symmetry": "Bg", "relative_intensity": null, "raman_active": true, "kinetic_energy": "F 86%", "motion": "stretches Sb–F"}, {"frequency_cm-1": 666, "symmetry": "Au (∥ b)", "relative_intensity": 0, "raman_active": false, "kinetic_energy": "F 78%, Sb 21%", "motion": "stretches Sb–F"}, {"frequency_cm-1": 667, "symmetry": "Bu (⊥ b)", "relative_intensity": 89, "raman_active": false, "kinetic_energy": "F 81%, Sb 19%", "motion": "stretches Sb–F"}, {"frequency_cm-1": 668, "symmetry": "Ag", "relative_intensity": null, "raman_active": true, "kinetic_energy": "F 80%, Sb 20%", "motion": "stretches Sb–F"}, {"frequency_cm-1": 674, "symmetry": "Bg", "relative_intensity": null, "raman_active": true, "kinetic_energy": "F 80%, Sb 20%", "motion": "stretches Sb–F"}, {"frequency_cm-1": 674, "symmetry": "Au (∥ b)", "relative_intensity": 45, "raman_active": false, "kinetic_energy": "F 81%, Sb 19%", "motion": "stretches Sb–F"}, {"frequency_cm-1": 680, "symmetry": "Ag", "relative_intensity": null, "raman_active": true, "kinetic_energy": "F 80%, Sb 20%", "motion": "stretches Sb–F"}, {"frequency_cm-1": 686, "symmetry": "Bu (⊥ b)", "relative_intensity": 9, "raman_active": false, "kinetic_energy": "F 79%, Sb 20%", "motion": "stretches Sb–F"}, {"frequency_cm-1": 692, "symmetry": "Bg", "relative_intensity": null, "raman_active": true, "kinetic_energy": "F 78%, Sb 22%", "motion": "stretches Sb–F"}]}, "ground_state": {"method": "r²SCAN+rVV10", "program": "dft", "energy_above_hull_meV_per_atom": 0, "magnetic_order": "antiferromagnetic"}, "notes_on_the_results": {"notes": ["The second strongest line, at 667 cm⁻¹, is 89% as strong as the strongest, so a small error could make them change places.", "The Born charges, as means over directions and each element's atoms, are 2.48 for Au, 4.47 for Sb and −0.91 for F. A line's dipole needn't follow from the mean Born charges, since their principal values run from 1.39 to 3.37 for Au and from −2.84 to −0.23 for F.", "The remaining notes are on the crystal's structure and ground state.", "The ground state's band edges weren't searched for again with spin–orbit coupling, so its gap with that may be too wide."]}, "run_times": {"this_property": ["r²SCAN+rVV10 finite-difference Γ-point phonons with their ground state (46 atoms, 36 k-points, spin-polarised): 2.1 h on 16 vCPUs (Intel Xeon).", "r²SCAN+rVV10 single point with Berry-phase polarisation, 70 runs (46 atoms, 100 k-points, spin-polarised): 65 s to 8.6 min each on 16 vCPUs, summing to 3.5 h.", "HSE06 single point (46 atoms, 16 k-points, spin-polarised): 2.6 min on 16 vCPUs (Intel Xeon).", "HSE06 DFPT permittivity and Born charges with their ground state (46 atoms, 16 k-points, further k-points of its own for the field's response, spin-polarised): 1.9 h on 32 vCPUs (Intel Xeon).", "Together these used 152 vCPU-hours."]}}